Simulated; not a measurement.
{"formula": "BaPd3Cu2", "space_group": "P6/mmm", "property": "optical response and colour of a metal", "method": {"name": "r²SCAN", "program": "dft", "known_error": "In our tests on 21 metals, its reflectance near 633 nm missed the measured one by 4 percentage points in the median, but by 19 to 28 in copper, TiN and AuAl₂, and in an earlier test by 38 in VN."}, "notes": ["The spectrum is that of independent particles, without local fields or spin–orbit coupling. The free electrons' damping isn't calculated, but taken as 0.1 eV. The transitions between bands are smeared by 0.1 eV, and their lifetimes, which would smooth peaks and dips, are left out.", "A reflectance is a flat surface's at normal incidence, and the colour is that of its mirror reflection in daylight. They and ε are means over polarisations. The film is free-standing and has that mean ε, and the sunlight is AM1.5G. The sphere is far smaller than the wavelength, and a value for a range is a mean over photon energy.", "r²SCAN puts the filled d bands of Cu too high, so any transitions from them begin too low, in a true metal by some tenths of an eV.", "The lowest plasmon is taken as the first energy at which ε₁ rises through zero with an ε₂ under 2, or under 5 if that zero is sharp. The strongest peak of energy loss can lie far higher."], "structure": {"cell": {"a": 5.571, "c": 4.048}, "sites": [["Ba", "1a", 0, 0, 0], ["Pd", "3g", 0.5, 0, 0.5], ["Cu", "2c", "1/3", "2/3", 0]], "relaxed_in": "r²SCAN", "starting_structure": "a calculated one from the Alexandria database"}, "values": {"unscreened_plasma_energy_of_free_electrons_eV": 3.36, "least_unscreened_plasma_energy_over_polarisations_eV": 3.03, "polarisation_of_plasmon_and_onset": "along c", "lowest_plasmon_eV": 7.62, "interband_onset_eV": null, "reflectance_percent": {"450 nm": 58, "550 nm": 55, "633 nm": 55, "650 nm": 55}, "permittivity_at_633_nm": {"ε1": 3.0, "ε2": 21}, "interband_ε2": {"0.5 eV": 12, "0.75 eV": 7.7, "1 eV": 18, "1.25 eV": 26, "1.5 eV": 26, "2 eV": 21, "3 eV": 11, "5 eV": 6.3}, "colour_CIELAB": {"L*": 79, "a*": 0, "b*": -2, "C*": 2}, "sunlight_absorbed_by_an_opaque_piece_percent": 46, "daylight_through_a_10_nm_film_percent": 21, "width_of_hyperbolic_range_eV": 0.0, "absorption_of_a_small_sphere_in_water_um2_per_um3": {"400 to 700 nm": 16, "700 to 1350 nm": 3.6}, "mean_interband_ε2_from_800_to_2500_nm": 18}, "ground_state": {"method": "r²SCAN", "program": "dft", "energy_above_hull_meV_per_atom": 0, "magnetic_order": "none"}, "notes_on_the_results": {"notes": ["The free electrons' plasma energy is 3.36 eV (3.0 across c and 3.9 along c). The plasmon is given for light polarised along c, where the crystal conducts best. That polarisation's ε₁ first rises through zero at 0.68 eV, but with an ε₂ of 12 that is too damped to count as a plasmon. The lowest zero that is sharp, or has little loss, is the plasmon at 7.62 eV. By axis, the lowest plasmons are: none under 8 eV (a zero at 0.69 eV is too damped) across c and 7.62 eV (a zero at 0.68 eV is too damped) along c.", "Up to 8 eV, the mean ε₂ of the transitions between bands has a local peak of 27 at 1.4 eV. For light polarised along c, the ε₂ of the transitions between bands is already over 1 at 0.3 eV, the lowest energy that is looked at, so no onset is given. A clear window, in which it stays under 1 just above the plasmon, is looked for only where the plasmon lies under 5 eV.", "At 633 nm, by axis, ε is 8.0 + 22i across c and −7.1 + 20i along c. Depending on the polarisation, it reflects 51% across c and 61% along c, a contrast of 10 points.", "The absorption of a small sphere of it in water has no strong, clear peak between 0.5 and 5 eV, but rises to 78 μm² per μm³ by 5 eV. The sphere's plasmon needs ε₁ near −3.5 and a small ε₂.", "From 1.31 eV to 2.49 eV, ε₁ is negative for one polarisation and positive for another, and that is the widest of several such stretches. But to count as hyperbolic it has to be larger in size than ε₂ in both, and no such range is 0.05 eV wide. Within that stretch it comes nearest at 1.92 eV, where ε is 8.3 + 22i across c and −7.5 + 21i along c."]}, "run_times": {"this_property": ["r²SCAN single point with independent-particle optics (6 atoms, 704 k-points, 53 empty bands, k·p interpolation between the k-points): 24 min on 4 vCPUs (AMD EPYC)."]}}